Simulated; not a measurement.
{"material": "amorphous SiO₂/largely crystalline HfO₂ with an oxide layer of 75% Na and 25% Ta", "family": "dipole layers between amorphous silica and largely crystalline hafnia", "design": {"dopant": "Na", "codopant": "Ta", "share": 25}, "added_cations_1e14_per_cm2": {"Na": 5.44, "Ta": 1.81}, "method": "Learned potentials made this structure. NEP89 quenched the two films, and PET-MAD relaxed them, and then, with every mass set to 25 u, melted the middle of the stack at 5000 K, held it at 3200 K for 4.5 ps, cooled it to 1400 K in 9 ps and then to 100 K, and relaxed it. r²SCAN at 500 eV (PAW, Γ point, dipole correction) then relaxed it for up to 12 steps, towards 0.12 eV/Å. Atoms tagged 0 stayed where the potentials put them, and those tagged 2 moved as one body. The undoped stacks' and crystalline oxides' values were calculated beforehand in the DFT code, with the same PAW files. A threshold shift is the vacuum step of a blank, which is the same stack with a layer of HfO₂, less this stack's.", "check_against_measurements": "This method missed its check: for six elements, differences between mean shifts were 0.32 V off, where 0.25 was allowed and predicting no change gives 0.44. That supports a large change's direction, and not its size. The other quantities are unchecked. No measured shift was compared for Na.", "limits": "There is no silicon channel, gate metal or fixed charge, and the layer was put at the interface by hand. The potentials have no explicit long-range electrostatics. PET-MAD's energies favour large dipoles more than r²SCAN's do, so it probably exaggerates differences between layers. The slab's free faces can set its gap. The melt's height is fixed by an assumed volume for each oxide, which the added thickness mostly repeats.", "note": "This is one small glass. Its step scatters from glass to glass by 0.6 to 1.2 V, depending on the layer, so only the mean of many is a prediction. A state's shares are as the DFT code divides it among the atoms, and another division would give other shares.", "zero_of_the_shifts": "The blank only adds HfO₂ to HfO₂, which should shift nothing, yet its vacuum step lies 0.26 ± 0.05 V from that of the stack with no layer, for an unknown cause. So the zero of these shifts is unsure by about that much, and those from the blank were mostly more negative than the measured ones.", "threshold_shift_of_all_cells_V": {"mean": -1.334, "standard_error": 0.088, "cells": 127, "mean_from_the_stack_with_no_layer": -1.066}, "r2SCAN": {"vacuum_step_hafnia_less_silica_eV": 0.734, "slab_gap_eV": 3.055, "highest_filled_state_shares": {"O": 0.95, "Si": 0.0, "Hf": 0.05, "Na": 0.0, "Ta": 0.0}, "lowest_empty_state_shares": {"O": 0.69, "Si": 0.24, "Hf": 0.02, "Na": 0.04, "Ta": 0.01}, "threshold_shift_V": -2.117, "largest_force_left_eV_per_angstrom": 0.076, "dopants": {"Na": {"effective_coordination_number": 4.51, "oxygen_bond_angstrom": 2.359, "share_of_its_oxygens_on_Si": 0.33, "share_of_its_oxygens_on_Hf": 0.71}, "Ta": {"effective_coordination_number": 5.17, "oxygen_bond_angstrom": 1.953, "share_of_its_oxygens_on_Si": 0.0, "share_of_its_oxygens_on_Hf": 0.91}}, "Si_O_Si_bridges": 45, "oxygens_on_one_Si": 5, "O_O_bonds": 0}, "structure_from_the_learned_potentials": {"cell_angstrom": [10.5, 10.5, 29.0], "elements": "O O O O O O O O Si O Si O O O Si O Si O O Si O Si O O Si Si Si O O O Si O O O Si O Si O O O Si O O O O O O O O Si Si Si Si O Si O O O O Si O O Si O Si O Si O O O Si Si Hf O O Hf Hf O O O O Hf O O O O O Hf O Hf O O O O Hf O O Hf O Hf O Hf O O O O O O Hf O O O O Hf Hf Hf O Hf O O Hf O O O Hf O Hf O O O Hf Hf O O Hf O Hf O O O Hf O Hf O O Na Ta O Na Na O O Na O O Ta O O Na Na", "tags": "0010101011011011001010000001111001010101011010001010001011110011101010112121222212122121111211212112121222112222121121221121221221221121111212111111111111111111", "positions_angstrom": [[5.346, 7.885, 5.775], [6.791, 5.822, 6.175], [5.545, 2.458, 7.972], [0.037, 2.566, 6.991], [6.224, 6.43, 12.116], [3.437, 4.273, 8.41], [8.138, 5.383, 13.378], [1.665, 0.792, 6.022], [3.646, 8.835, 11.484], [6.475, 3.638, 12.342], [1.586, 2.216, 6.785], [7.601, 4.997, 10.496], [0.276, 8.48, 11.875], [2.336, 8.826, 7.521], [6.647, 1.789, 8.773], [1.825, 3.657, 10.215], [7.77, 0.373, 6.623], [4.191, 5.452, 6.151], [7.721, 1.183, 12.625], [1.474, 7.513, 7.997], [5.108, 1.438, 12.389], [8.383, 5.905, 6.445], [7.542, 0.557, 8.219], [5.347, 9.317, 7.971], [9.937, 8.491, 6.235], [5.214, 8.133, 9.086], [2.143, 9.734, 6.16], [0.177, 3.347, 12.143], [5.018, 8.701, 12.341], [3.911, 8.455, 9.946], [0.458, 9.68, 13.046], [5.153, 6.782, 8.17], [8.458, 3.424, 8.31], [2.554, 2.196, 12.669], [2.932, 2.97, 9.224], [3.151, 10.364, 11.579], [5.375, 6.476, 6.573], [9.445, 9.79, 13.741], [8.534, 5.994, 8.07], [2.656, 7.68, 11.984], [9.028, 3.075, 6.812], [7.532, 8.93, 12.323], [10.006, 4.708, 9.83], [8.937, 9.77, 6.324], [0.882, 5.811, 11.708], [9.098, 7.178, 5.698], [3.725, 9.862, 5.719], [1.899, 6.135, 7.218], [6.839, 1.9, 10.353], [8.52, 4.809, 9.18], [6.37, 7.992, 11.734], [2.922, 4.879, 6.979], [5.168, 9.394, 6.342], [10.449, 7.977, 7.689], [7.95, 10.199, 13.251], [0.84, 8.941, 5.456], [6.452, 8.113, 10.123], [0.496, 0.65, 12.28], [1.556, 9.449, 14.147], [0.892, 2.084, 12.924], [6.382, 10.398, 5.909], [2.355, 1.893, 8.171], [1.251, 7.341, 11.232], [3.836, 2.147, 10.294], [6.54, 2.073, 11.928], [8.192, 1.866, 6.115], [3.624, 1.408, 11.714], [2.261, 3.598, 6.187], [1.448, 7.314, 9.626], [8.988, 4.465, 5.96], [0.598, 4.368, 10.942], [7.201, 5.101, 12.11], [3.945, 2.33, 23.119], [9.432, 2.138, 17.641], [2.656, 4.083, 23.489], [5.751, 7.812, 17.641], [1.279, 4.082, 22.019], [0.157, 9.332, 21.723], [7.937, 5.825, 21.529], [7.932, 9.327, 21.528], [1.648, 9.666, 17.748], [3.942, 9.33, 23.12], [7.444, 9.134, 17.772], [5.41, 5.831, 21.722], [5.096, 7.58, 23.54], [4.544, 8.993, 19.082], [2.683, 9.33, 21.537], [7.731, 5.686, 15.528], [9.357, 4.576, 15.845], [0.366, 3.402, 16.161], [4.448, 4.939, 15.707], [7.901, 7.579, 23.481], [1.463, 6.794, 17.574], [1.457, 1.843, 17.209], [1.279, 7.583, 22.021], [9.334, 7.227, 19.262], [2.651, 0.58, 23.491], [2.665, 8.286, 18.692], [6.959, 5.968, 17.551], [3.947, 5.83, 23.117], [6.484, 2.094, 17.736], [6.53, 4.082, 22.014], [6.762, 0.585, 19.834], [10.342, 7.583, 23.544], [5.098, 4.081, 23.542], [2.653, 7.583, 23.493], [9.338, 4.578, 19.075], [6.866, 3.92, 19.818], [9.19, 9.33, 23.112], [2.687, 5.834, 21.536], [0.16, 2.333, 21.723], [5.406, 9.332, 21.724], [1.481, 4.213, 20.026], [9.192, 2.331, 23.113], [5.311, 0.286, 18.376], [8.252, 8.908, 15.889], [5.093, 0.582, 23.544], [2.338, 2.653, 19.021], [7.9, 0.583, 23.477], [10.34, 0.581, 23.541], [2.808, 5.359, 16.822], [1.267, 4.291, 17.739], [7.903, 4.084, 23.49], [6.74, 7.576, 19.757], [6.523, 0.582, 22.012], [7.934, 2.339, 21.529], [8.373, 8.947, 19.555], [0.162, 5.833, 21.728], [10.344, 4.08, 23.543], [1.189, 1.052, 19.665], [1.277, 0.582, 22.019], [9.192, 5.829, 23.115], [0.543, 2.21, 14.479], [6.792, 3.866, 15.63], [6.526, 7.582, 22.011], [5.083, 9.654, 16.738], [0.491, 5.757, 19.129], [1.416, 7.459, 19.961], [7.205, 10.209, 14.68], [2.685, 2.328, 21.537], [7.761, 5.696, 19.383], [5.407, 2.332, 21.724], [7.937, 2.232, 19.235], [3.808, 3.928, 17.962], [3.85, 1.398, 18.793], [2.719, 0.477, 15.81], [0.206, 0.558, 18.036], [9.77, 9.972, 16.696], [7.915, 1.877, 15.805], [10.414, 5.704, 13.935], [4.41, 2.127, 15.65], [9.266, 0.253, 19.343], [5.152, 9.127, 14.627], [9.185, 7.254, 15.451], [3.913, 7.013, 17.545], [5.225, 3.388, 16.613], [6.592, 7.583, 15.683], [1.702, 4.688, 15.246], [3.538, 3.792, 14.019], [0.789, 8.316, 15.989]]}, "structure_after_r2SCAN": {"cell_angstrom": [10.5, 10.5, 29.0], "elements": "O O O O O O O O Si O Si O O O Si O Si O O Si O Si O O Si Si Si O O O Si O O O Si O Si O O O Si O O O O O O O O Si Si Si Si O Si O O O O Si O O Si O Si O Si O O O Si Si Hf O O Hf Hf O O O O Hf O O O O O Hf O Hf O O O O Hf O O Hf O Hf O Hf O O O O O O Hf O O O O Hf Hf Hf O Hf O O Hf O O O Hf O Hf O O O Hf Hf O O Hf O Hf O O O Hf O Hf O O Na Ta O Na Na O O Na O O Ta O O Na Na", "tags": "0010101011011011001010000001111001010101011010001010001011110011101010112121222212122121111211212112121222112222121121221121221221221121111212111111111111111111", "positions_angstrom": [[5.346, 7.885, 5.775], [6.791, 5.822, 6.175], [5.539, 2.445, 8.001], [0.037, 2.566, 6.991], [6.291, 6.384, 12.125], [3.437, 4.273, 8.41], [8.268, 5.222, 13.258], [1.665, 0.792, 6.022], [3.652, 8.784, 11.477], [6.441, 3.59, 12.303], [1.586, 2.216, 6.785], [7.552, 4.944, 10.448], [0.277, 8.42, 11.789], [2.336, 8.826, 7.521], [6.619, 1.748, 8.808], [1.807, 3.643, 10.178], [7.77, 0.373, 6.623], [4.191, 5.452, 6.151], [7.686, 1.12, 12.668], [1.474, 7.513, 7.997], [5.067, 1.404, 12.382], [8.383, 5.905, 6.445], [7.542, 0.557, 8.219], [5.347, 9.317, 7.971], [9.937, 8.491, 6.235], [5.214, 8.133, 9.086], [2.143, 9.734, 6.16], [0.154, 3.27, 12.086], [5.041, 8.635, 12.299], [3.907, 8.431, 9.927], [0.474, 9.615, 12.957], [5.153, 6.782, 8.17], [8.458, 3.424, 8.31], [2.501, 2.114, 12.623], [2.932, 2.97, 9.224], [3.158, 10.309, 11.529], [5.375, 6.476, 6.573], [9.476, 9.718, 13.682], [8.534, 5.994, 8.07], [2.678, 7.61, 11.954], [9.028, 3.075, 6.812], [7.569, 8.88, 12.253], [9.994, 4.72, 9.838], [8.937, 9.77, 6.324], [0.914, 5.753, 11.693], [9.098, 7.178, 5.698], [3.725, 9.862, 5.719], [1.899, 6.135, 7.218], [6.826, 1.802, 10.382], [8.52, 4.809, 9.18], [6.403, 7.935, 11.703], [2.922, 4.879, 6.979], [5.168, 9.394, 6.342], [10.449, 7.977, 7.689], [7.961, 10.114, 13.237], [0.84, 8.941, 5.456], [6.465, 8.071, 10.092], [0.475, 0.564, 12.148], [1.609, 9.365, 14.009], [0.842, 1.979, 12.856], [6.382, 10.398, 5.909], [2.355, 1.893, 8.171], [1.268, 7.279, 11.213], [3.82, 2.127, 10.286], [6.517, 2.012, 11.962], [8.192, 1.866, 6.115], [3.596, 1.353, 11.69], [2.261, 3.598, 6.187], [1.466, 7.266, 9.604], [8.988, 4.465, 5.96], [0.588, 4.328, 10.935], [7.225, 5.023, 12.078], [4.238, 1.992, 22.94], [9.683, 1.861, 17.478], [2.949, 3.745, 23.31], [5.982, 7.454, 17.555], [1.573, 3.744, 21.84], [0.45, 8.994, 21.544], [8.23, 5.487, 21.35], [8.225, 8.989, 21.349], [1.885, 9.362, 17.572], [4.235, 8.992, 22.941], [7.574, 8.902, 17.619], [5.704, 5.493, 21.542], [5.389, 7.242, 23.361], [4.822, 8.626, 18.954], [2.976, 8.992, 21.358], [7.922, 5.435, 15.436], [9.58, 4.405, 15.798], [0.527, 3.146, 16.106], [4.723, 4.638, 15.549], [8.194, 7.241, 23.302], [1.72, 6.494, 17.367], [1.7, 1.545, 17.033], [1.572, 7.245, 21.842], [9.601, 6.971, 19.065], [2.944, 0.242, 23.312], [2.932, 7.972, 18.49], [7.174, 5.641, 17.417], [4.24, 5.492, 22.938], [6.726, 1.743, 17.547], [6.824, 3.743, 21.835], [7.033, 0.233, 19.658], [10.635, 7.245, 23.365], [5.391, 3.742, 23.363], [2.946, 7.245, 23.313], [9.64, 4.312, 18.866], [7.17, 3.59, 19.629], [9.483, 8.992, 22.933], [2.98, 5.496, 21.357], [0.453, 1.994, 21.544], [5.699, 8.994, 21.545], [1.746, 3.879, 19.851], [9.485, 1.993, 22.934], [5.566, -0.072, 18.188], [8.426, 8.668, 15.748], [5.386, 0.243, 23.365], [2.624, 2.333, 18.864], [8.193, 0.245, 23.298], [10.633, 0.243, 23.362], [3.072, 5.028, 16.651], [1.559, 3.994, 17.598], [8.196, 3.745, 23.311], [7.022, 7.247, 19.582], [6.816, 0.244, 21.833], [8.227, 2.001, 21.35], [8.609, 8.669, 19.368], [0.456, 5.495, 21.549], [10.638, 3.741, 23.364], [1.463, 0.73, 19.487], [1.57, 0.244, 21.84], [9.485, 5.491, 22.936], [0.395, 2.015, 14.38], [7.061, 3.57, 15.45], [6.819, 7.244, 21.832], [5.121, 9.306, 16.602], [0.78, 5.466, 18.968], [1.719, 7.146, 19.773], [7.25, 10.008, 14.664], [2.978, 1.99, 21.358], [8.058, 5.379, 19.236], [5.701, 1.994, 21.544], [8.179, 1.876, 19.072], [4.087, 3.575, 17.776], [4.103, 1.033, 18.603], [3.107, 0.122, 15.839], [0.476, 0.257, 17.88], [9.948, 9.652, 16.608], [8.225, 1.641, 15.619], [10.598, 5.454, 13.94], [4.676, 1.83, 15.438], [9.527, -0.028, 19.183], [5.303, 8.709, 14.574], [9.375, 7.037, 15.276], [4.172, 6.651, 17.406], [5.5, 3.054, 16.435], [6.797, 7.305, 15.572], [1.929, 4.328, 15.1], [3.768, 3.5, 13.919], [0.962, 8.053, 15.846]]}, "run_times": ["melt and quench of 2 cells with the learned potential PET-MAD, 64 runs (160 atoms): 1,994 to 6,026 s each on 4 vCPUs (AMD EPYC, Intel Xeon).", "r²SCAN relaxation, 127 runs (160 atoms): 106 to 1,113 s each on 16 vCPUs (AMD EPYC, Intel Xeon).", "HSE06 single point, 4 runs (160 atoms): 590 to 739 s each on 16 vCPUs (AMD EPYC, Intel Xeon)."]}